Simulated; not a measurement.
{"formula": "V4Cr2Ga3C3", "space_group": "C2/c", "property": "plasma frequency and Fermi velocity", "method": {"name": "r²SCAN", "program": "The DFT code and BoltzTraP2 26.3.1", "known_error": "In our tests on 28 metals, its plasma frequencies missed the measured ones by 13% in the median and were mostly too high, most of all in the magnets Fe and FeSn, at 1.7 and 2.6 times the measured."}, "notes": ["BoltzTraP2 interpolated the bands from 1587 irreducible k-points. The sums over the Fermi surface are at 300 K, without spin–orbit coupling. The plasma frequency is Drude's, unscreened. All electrons are taken to have one mean free path λ, which isn't calculated. Correlations that make electrons heavier are left out.", "These are the figures of the magnetic order that is given, and can change much with that order.", "The remaining notes are on the crystal's structure and ground state.", "r²SCAN puts the magnetic metals Cr, Fe and Co too low in energy beside many of their compounds, so one that has been made can seem unstable, most of all where that element is among its competing phases.", "r²SCAN can give a metal moments that are too large, or that the real one lacks, and can choose the wrong order."], "structure": {"cell": {"a": 8.785, "b": 5.074, "c": 12.959, "beta": 103.06}, "sites": [["V", "8f", 0.1115, 0.086, 0.0854], ["V", "8f", 0.223, 0.0822, 0.4148], ["Cr", "8f", 0.0533, 0.4176, 0.9137], ["Ga", "4e", 0, 0.9084, 0.25], ["Ga", "8f", 0.1623, 0.4207, 0.2506], ["C", "4c", 0.25, 0.25, 0], ["C", "8f", 0.084, 0.2476, 0.5]], "relaxed_in": "r²SCAN", "starting_structure": "a calculated one from the Open Quantum Materials Database"}, "values": {"plasma_frequency_eV": 1.41, "rms_fermi_velocity_1e5_m_per_s": 1.37, "resistivity_times_mean_free_path_1e-16_ohm_m2": 39.1, "lowest_plasma_frequency_eV": 1.02, "highest_plasma_frequency_eV": 1.59, "resistivity_times_mean_free_path_along_best_axis_1e-16_ohm_m2": 32.5, "resistivity_times_mean_free_path_along_worst_axis_1e-16_ohm_m2": 56.1}, "ground_state": {"method": "r²SCAN", "program": "dft", "energy_above_hull_meV_per_atom": 25, "magnetic_order": "antiferromagnetic"}, "notes_on_the_results": {"notes": ["The plasma frequency is 1.59 eV at 6° from a, 1.53 along b and 1.02 at 6° from the normal to the ab plane, with a root mean square of 1.41. On their own k-mesh, these sums have 0.47 states per eV and atom at the Fermi level.", "The resistivity times λ is 32.5 × 10⁻¹⁶ Ω m² at 5° from the normal to the bc plane, 35.5 along b and 56.1 at 5° from c, with a harmonic mean of 39.1."]}, "run_times": {"this_property": ["r²SCAN single point with band energies, 11 runs (24 atoms, 300 k-points, spin-polarised): from 2.3 min to 7.8 min (both of those: bands at 320 k-points) on 16 vCPUs, summing to 53 min.", "BoltzTraP2, band interpolation and Boltzmann transport, 4 runs (24 atoms, 26 bands): from 4 s (86 irreducible k-points) to 18 s (1,587 irreducible k-points) on 4 vCPUs (AMD EPYC), summing to 35 s.", "Together these used 14 vCPU-hours."]}}